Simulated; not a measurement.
{"formula": "Cu10Co4MnSn5S20", "space_group": "I-4", "property": "orbital make-up of the electronic states", "method": {"name": "r²SCAN, with Löwdin's projections of the states", "program": "our DFT code", "known_error": "In our tests on 61 crystals, our DFT code and VASP agreed within 0.05 eV on a centre and 1 point on a share nine times in ten, but another choice of orbitals often changes a share by 10 to 60% of itself, and typically moves a centre by 0.1 eV, or by 0.3 for an early metal's d and 0.7 for a metal's p."}, "notes": ["Our DFT code projects the states on free atoms' orbitals, made orthogonal by Löwdin's method, and our own script averages over energy, so counts and shares are approximate.", "A shell's centre is the mean energy of the middle 80% of its filled states, over all its element's atoms, and its marks are the means around their 10% and 90% points. Its count includes its share of the bonds, so a formally empty shell has one too.", "Energies are from the valence-band top, and states are counted down to −12 eV, or −17 for Sn 5s, Sn 5p and S 3p. A shell may have gaps between its marks, so its centre is a mean and needn't be a level. Weight in a distant band can pull a mark far out, and the centre too.", "The shares of the highest filled and the lowest empty state are means over any states that are degenerate with them. Those within 0.3 eV can differ, since a flatter band nearby can outweigh that state.", "The rest of the states lies in shells that aren't named, such as most elements' outer s, or in no orbital, as between the atoms. Most metals' empty p shells aren't projected on, so their neighbours' counts and shares take in part of that weight.", "These states are calculated without spin–orbit coupling, which would split Sn 5p.", "The remaining notes are on the crystal's structure and ground state.", "r²SCAN can choose the wrong magnetic order, or give one to a crystal that really has none."], "caution": "The crystal's structure or ground state is in some doubt; see the notes after the results.", "structure": {"cell": {"a": 5.385, "c": 54.029}, "sites": [["Cu", "2a", 0, 0, 0], ["Cu", "2c", 0, 0.5, 0.25], ["Cu", "4e", 0, 0, 0.2003], ["Cu", "4e", 0, 0, 0.3987], ["Cu", "4f", 0, 0.5, 0.0515], ["Cu", "4f", 0, 0.5, 0.6507], ["Co", "4e", 0, 0, 0.101], ["Co", "4e", 0, 0, 0.2996], ["Mn", "2b", 0, 0, 0.5], ["Sn", "2d", 0, 0.5, 0.75], ["Sn", "4f", 0, 0.5, 0.1507], ["Sn", "4f", 0, 0.5, 0.5514], ["S", "8g", 0.2309, 0.2535, 0.0254], ["S", "8g", 0.2371, 0.7391, 0.2761], ["S", "8g", 0.2369, 0.7392, 0.6768], ["S", "8g", 0.2367, 0.7397, 0.8754], ["S", "8g", 0.2384, 0.7383, 0.0776]], "relaxed_in": "r²SCAN", "starting_structure": "a calculated one from the Materials Project"}, "values": {"filled_shells": {"Cu 3d": {"electrons_per_atom": 9.7, "centre_eV": -1.83, "lower_mark_eV": -3.9, "upper_mark_eV": -0.7}, "Co 3d": {"electrons_per_atom": 7.5, "centre_eV": -2.66, "lower_mark_eV": -4.9, "upper_mark_eV": -0.8}, "Mn 3d": {"electrons_per_atom": 5.3, "centre_eV": -3.03, "lower_mark_eV": -4.7, "upper_mark_eV": -1.3}, "Sn 5s": {"electrons_per_atom": 1.3, "centre_eV": -8.83, "lower_mark_eV": -14.5, "upper_mark_eV": -3.9}, "Sn 5p": {"electrons_per_atom": 2.0, "centre_eV": null, "lower_mark_eV": null, "upper_mark_eV": -1.7}, "S 3p": {"electrons_per_atom": 4.8, "centre_eV": -4.05, "lower_mark_eV": -6.1, "upper_mark_eV": -0.9}}, "shares_within_0.3_eV_of_the_valence_band_top_percent": {"Cu 3d": 40, "S 3p": 39, "Co 3d": 13, "Mn 3d": 2, "Sn 5p": 1, "the rest": 4}, "shares_within_0.3_eV_of_the_conduction_band_bottom_percent": {"Co 3d": 56, "S 3p": 18, "Sn 5s": 7, "Cu 3d": 4, "Sn 5p": 3, "the rest": 11}, "shares_of_the_highest_filled_state_percent": {"S 3p": 44, "Cu 3d": 38, "Co 3d": 12, "Mn 3d": 2, "the rest": 3}, "shares_of_the_lowest_empty_state_percent": {"Co 3d": 32, "S 3p": 17, "Sn 5s": 13, "Sn 5p": 5, "Cu 3d": 4, "the rest": 29}}, "ground_state": {"method": "r²SCAN", "program": "our DFT code", "energy_above_hull_meV_per_atom": 0, "magnetic_order": "antiferromagnetic"}, "notes_on_the_results": {"notes": ["Part of Sn 5p lies far down, among the s bands, which pull its lower mark down to −13.8 eV, and can pull its centre too, which comes out at −6.46 eV, so neither is given as a value.", "The remaining notes are on the crystal's structure and ground state.", "Without a U, the gap in r²SCAN of a compound with moments on an open d shell can be several times too narrow."]}, "run_times": {"this_property": ["Our DFT code, r²SCAN single point with density of states (80 atoms, 108 k-points, 363-point k-mesh for the density of states, spin-polarised): 51 min on 32 vCPUs (AMD EPYC)."]}}